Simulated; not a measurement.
{"formula": "KHg2PdF8", "space_group": "P-1", "property": "magnetic ground state among collinear orders", "method": {"name": "r²SCAN", "program": "dft", "known_error": "On insulators without a U in our tests, it told rightly whether a magnet has a net moment or is an antiferromagnet in 124 of 135, missed measured ordered moments by 0.4 μB on average, and gave an order to 9 of 22 that really have none. Its competing phases and elements may have used any of our builds. Put on one zero, their energies agreed within 0.13 meV per atom in nine of ten, but about one magnetic run in fifty ended in another state."}, "notes": ["The moments are spins alone, and a site's is that within a sphere whose radius is about 0.4 of its atom's shortest bond.", "A label such as F3 counts that element's sites, in the structure's order.", "The values with spin–orbit coupling rest on a further run, with no atom moved and the spins started along c. All the others leave it out."], "caution": "Some of these results are doubtful; see the notes after them.", "values": {"magnetic_order": "antiferromagnetic", "kind_of_order_is_decided_in_this_method": true, "net_moment_μB_per_formula_unit": 0.0, "site_moments_μB": {"Pd": [0.62, -0.62], "F3": [0.09, -0.09]}, "with_spin_orbit": {"sizes_of_spin_moments_μB": {"Pd": 0.62}}, "without_it_on_the_same_k_points": {"sizes_of_spin_moments_μB": {"Pd": 0.62}}, "list_of_orders": [{"order": "the ground state's order (spins opposed in none of the Pd–Pd pairs at 4.59 Å, all at 5.46 Å and all at 7.46 Å)", "energy_meV_per_magnetic_atom": -0.7}, {"order": "spins opposed in none of the Pd–Pd pairs at 4.59 Å, all at 5.46 Å and none at 7.46 Å", "energy_meV_per_magnetic_atom": -0.7}, {"order": "spins opposed in all of the Pd–Pd pairs at 4.59 Å, none at 5.46 Å and all at 7.46 Å", "energy_meV_per_magnetic_atom": -0.4}, {"order": "spins opposed in all of the Pd–Pd pairs at 4.59 Å, none at 5.46 Å and none at 7.46 Å", "energy_meV_per_magnetic_atom": -0.4}, {"order": "parallel spins", "energy_meV_per_magnetic_atom": 0}]}, "structure": {"cell": {"a": 4.594, "b": 5.461, "c": 7.455, "alpha": 95.16, "beta": 89.78, "gamma": 93.83}, "sites": [["K", "1a", 0, 0, 0], ["Hg", "2i", 0.4715, 0.4869, 0.7423], ["Pd", "1b", 0, 0, 0.5], ["F", "2i", 0.0725, 0.7611, 0.2917], ["F", "2i", 0.069, 0.7671, 0.6774], ["F", "2i", 0.4156, 0.2357, 0.5165], ["F", "2i", 0.4977, 0.2622, 0.0352]], "relaxed_in": "r²SCAN", "starting_structure": "a calculated one from the Alexandria database"}, "ground_state": {"method": "r²SCAN", "program": "dft", "energy_above_hull_meV_per_atom": 59}, "notes_on_the_results": {"notes": ["By their coarse meshes of k-points, the list's energies can be several meV off.", "The lowest orders that were compared lie within 1 meV per magnetic atom of each other, so in this method the crystal would order only below about 10 K, if at all, unless other pairs of spins couple more strongly.", "Spins are parallel out to 4.59 Å, and opposed in all of the Pd–Pd pairs at 5.46 Å and in all at 6.90 Å. The spins form alternating (0 1 −1) layers, 4.6 Å apart.", "This is the lowest state found from nine collinear starts. The list's distances and energies, per Pd, are from rougher runs with fewer k-points, on the structure relaxed from parallel spins. With the full k-points, and relaxed only where that promised a gain, this state lies 0.7 meV per Pd below parallel spins. Relaxing this order promised next to no gain, so its structure is the one to which the parallel start relaxed. The list leaves out further states, from 0.0 up.", "Without a U, the gap in r²SCAN of a compound with moments on an open d shell can be several times too narrow."]}}